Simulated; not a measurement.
{"series": "Wet etching by HF, with 3 further water molecules: Si(OH)–NHSiH₃, with OH or NHSiH₃ on the centre", "what_changes": "the number of NHSiH₃ groups on the centre", "about": "These values are gathered from the members' own records, and the series may have further members that aren't given here. A pair of members is compared in the methods that have both. The methods disagree on it if two put it in opposite orders, each by more than any stated margin, and it's otherwise too close to tell if one is within that margin. Signs are counted likewise. A percentage is null where the mean size is within the margin. Agreement between methods doesn't show that they're right.", "quantities": [{"quantity": "the free-energy barrier at 25 °C, in kJ/mol, as the largest rise from the separate reactants, their complex or an intermediate", "methods_and_checks": ["Each cluster is a free molecule, whose name gives the bond that breaks after a dash, or as atoms 1 and 2 of its SMILES, and one step's rate isn't a film's etch rate. The functionals' values are def2-TZVPD single points by PySCF 2.15.1, in SMD water unless another continuum is named, on B3LYP-D4's structures, which a learned potential proposed, and with B3LYP-D4's vibrations. Any CCSD(T) is Psi4 1.11's DLPNO, with MP2's correction to the basis limit and ωB97M-V's solvation. The separate reactants are the cluster alone, and the etchant with its waters, each at 1 mol/L but for water, which is pure. Every method's barrier is along the path whose top is the lowest found by ωB97M-V, though it may start from a minimum beside that path, and every method's highest free energy is on that same path, which needn't be the lowest by the other methods. These calculations missed their check against measurements. ωB97M-V's barriers are 13 kJ/mol (17%) off on average for molecules in water, and order 49 of 53 clearly different pairs rightly, but its differences are about as far off as the measured ones are large. Against films' etch rates it's 27 kJ/mol (30%) off for Si, Ge and their compounds, and 44 (54%) too low for metals' oxides. It orders only 24 of 35 clear pairs of films rightly, and wrongly makes nitride faster than silica in dilute HF, and Ge slower than Si in H₂O₂."], "members": [{"member": "Si(OH)₃–NHSiH₃", "note": "Associative.", "ωB97M-V": 46.3, "PBE0-D3(BJ)": 49.4, "r²SCAN-D4": 39.7, "LC-ωPBE-D3(BJ)": 49.3, "CCSD(T)": 53.7, "ωB97M-V in C-PCM": 48.4}, {"member": "Si(NHSiH₃)(OH)₂–NHSiH₃", "note": "Associative.", "ωB97M-V": 52.4, "PBE0-D3(BJ)": 55.5, "r²SCAN-D4": 49.1, "LC-ωPBE-D3(BJ)": 53.7, "ωB97M-V in C-PCM": 57.2}, {"member": "Si(NHSiH₃)₂(OH)–NHSiH₃", "note": "Associative.", "ωB97M-V": 45.4, "PBE0-D3(BJ)": 53.4, "r²SCAN-D4": 44.8, "LC-ωPBE-D3(BJ)": 49.1, "CCSD(T)": 52.6, "ωB97M-V in C-PCM": 55.2}], "agreement": {"margin": 4.0, "all methods": {"on_each_member's_sign": {"agree": 3, "disagree": 0}, "on_each_pair's_order": {"agree": 1, "disagree": 0, "too_close_to_tell": 2}}, "PBE0-D3(BJ) against ωB97M-V": {"on_each_member's_sign": {"agree": 3, "disagree": 0}, "on_each_pair's_order": {"agree": 1, "disagree": 0, "too_close_to_tell": 2}, "mean_difference": 4.73, "mean_absolute_difference_as_percent_of_the_mean_size": 9.9, "mean_absolute_difference_in_changes_between_members_as_percent_of_their_mean_size": 70.0}, "r²SCAN-D4 against ωB97M-V": {"on_each_member's_sign": {"agree": 3, "disagree": 0}, "on_each_pair's_order": {"agree": 2, "disagree": 0, "too_close_to_tell": 1}, "mean_difference": -3.5, "mean_absolute_difference_as_percent_of_the_mean_size": 7.3, "mean_absolute_difference_in_changes_between_members_as_percent_of_their_mean_size": 85.7}, "LC-ωPBE-D3(BJ) against ωB97M-V": {"on_each_member's_sign": {"agree": 3, "disagree": 0}, "on_each_pair's_order": {"agree": 2, "disagree": 0, "too_close_to_tell": 1}, "mean_difference": 2.67, "mean_absolute_difference_as_percent_of_the_mean_size": 5.6, "mean_absolute_difference_in_changes_between_members_as_percent_of_their_mean_size": 34.3}, "ωB97M-V in C-PCM against ωB97M-V": {"on_each_member's_sign": {"agree": 3, "disagree": 0}, "on_each_pair's_order": {"agree": 1, "disagree": 0, "too_close_to_tell": 2}, "mean_difference": 5.57, "mean_absolute_difference_as_percent_of_the_mean_size": 11.6, "mean_absolute_difference_in_changes_between_members_as_percent_of_their_mean_size": 110.0}, "CCSD(T) against ωB97M-V": {"on_each_member's_sign": {"agree": 2, "disagree": 0}, "on_each_pair's_order": {"agree": 0, "disagree": 0, "too_close_to_tell": 1}, "mean_difference": 7.3, "mean_absolute_difference_as_percent_of_the_mean_size": 15.9, "mean_absolute_difference_in_changes_between_members_as_percent_of_their_mean_size": null}}}, {"quantity": "the path's highest free energy above the separate reactants at 25 °C, in kJ/mol", "methods_and_checks": ["Each cluster is a free molecule, whose name gives the bond that breaks after a dash, or as atoms 1 and 2 of its SMILES, and one step's rate isn't a film's etch rate. The functionals' values are def2-TZVPD single points by PySCF 2.15.1, in SMD water unless another continuum is named, on B3LYP-D4's structures, which a learned potential proposed, and with B3LYP-D4's vibrations. Any CCSD(T) is Psi4 1.11's DLPNO, with MP2's correction to the basis limit and ωB97M-V's solvation. The separate reactants are the cluster alone, and the etchant with its waters, each at 1 mol/L but for water, which is pure. Every method's barrier is along the path whose top is the lowest found by ωB97M-V, though it may start from a minimum beside that path, and every method's highest free energy is on that same path, which needn't be the lowest by the other methods. These calculations missed their check against measurements. ωB97M-V's barriers are 13 kJ/mol (17%) off on average for molecules in water, and order 49 of 53 clearly different pairs rightly, but its differences are about as far off as the measured ones are large. Against films' etch rates it's 27 kJ/mol (30%) off for Si, Ge and their compounds, and 44 (54%) too low for metals' oxides. It orders only 24 of 35 clear pairs of films rightly, and wrongly makes nitride faster than silica in dilute HF, and Ge slower than Si in H₂O₂."], "members": [{"member": "Si(OH)₃–NHSiH₃", "ωB97M-V": 46.3, "PBE0-D3(BJ)": 49.4, "r²SCAN-D4": 39.7, "LC-ωPBE-D3(BJ)": 49.3, "CCSD(T)": 53.7, "ωB97M-V in C-PCM": 48.4}, {"member": "Si(NHSiH₃)(OH)₂–NHSiH₃", "ωB97M-V": 52.4, "PBE0-D3(BJ)": 55.5, "r²SCAN-D4": 49.1, "LC-ωPBE-D3(BJ)": 53.7, "ωB97M-V in C-PCM": 57.2}, {"member": "Si(NHSiH₃)₂(OH)–NHSiH₃", "ωB97M-V": 45.4, "PBE0-D3(BJ)": 53.4, "r²SCAN-D4": 44.8, "LC-ωPBE-D3(BJ)": 49.1, "CCSD(T)": 52.6, "ωB97M-V in C-PCM": 55.2}], "agreement": {"margin": 4.0, "all methods": {"on_each_member's_sign": {"agree": 3, "disagree": 0}, "on_each_pair's_order": {"agree": 1, "disagree": 0, "too_close_to_tell": 2}}, "PBE0-D3(BJ) against ωB97M-V": {"on_each_member's_sign": {"agree": 3, "disagree": 0}, "on_each_pair's_order": {"agree": 1, "disagree": 0, "too_close_to_tell": 2}, "mean_difference": 4.73, "mean_absolute_difference_as_percent_of_the_mean_size": 9.9, "mean_absolute_difference_in_changes_between_members_as_percent_of_their_mean_size": 70.0}, "r²SCAN-D4 against ωB97M-V": {"on_each_member's_sign": {"agree": 3, "disagree": 0}, "on_each_pair's_order": {"agree": 2, "disagree": 0, "too_close_to_tell": 1}, "mean_difference": -3.5, "mean_absolute_difference_as_percent_of_the_mean_size": 7.3, "mean_absolute_difference_in_changes_between_members_as_percent_of_their_mean_size": 85.7}, "LC-ωPBE-D3(BJ) against ωB97M-V": {"on_each_member's_sign": {"agree": 3, "disagree": 0}, "on_each_pair's_order": {"agree": 2, "disagree": 0, "too_close_to_tell": 1}, "mean_difference": 2.67, "mean_absolute_difference_as_percent_of_the_mean_size": 5.6, "mean_absolute_difference_in_changes_between_members_as_percent_of_their_mean_size": 34.3}, "ωB97M-V in C-PCM against ωB97M-V": {"on_each_member's_sign": {"agree": 3, "disagree": 0}, "on_each_pair's_order": {"agree": 1, "disagree": 0, "too_close_to_tell": 2}, "mean_difference": 5.57, "mean_absolute_difference_as_percent_of_the_mean_size": 11.6, "mean_absolute_difference_in_changes_between_members_as_percent_of_their_mean_size": 110.0}, "CCSD(T) against ωB97M-V": {"on_each_member's_sign": {"agree": 2, "disagree": 0}, "on_each_pair's_order": {"agree": 0, "disagree": 0, "too_close_to_tell": 1}, "mean_difference": 7.3, "mean_absolute_difference_as_percent_of_the_mean_size": 15.9, "mean_absolute_difference_in_changes_between_members_as_percent_of_their_mean_size": null}}}, {"quantity": "the free energy of the whole reaction with the neutral reagent, between separate molecules with no explicit water at 25 °C, in kJ/mol", "methods_and_checks": ["Each cluster is a free molecule, whose name gives the bond that breaks after a dash, or as atoms 1 and 2 of its SMILES, and one step's rate isn't a film's etch rate. The functionals' values are def2-TZVPD single points by PySCF 2.15.1, in SMD water unless another continuum is named, on B3LYP-D4's structures, which a learned potential proposed, and with B3LYP-D4's vibrations. Any CCSD(T) is Psi4 1.11's DLPNO, with MP2's correction to the basis limit and ωB97M-V's solvation. The separate reactants are the cluster alone, and the etchant with its waters, each at 1 mol/L but for water, which is pure.", "Against eight measured equilibria, ωB97M-V's net reactions are 28 kJ/mol (109%) too favourable for the four in which HF replaces a borate's OH, and 6 (47%) off on average for the rest.", "Against the NBS tables (Wagman et al., J. Phys. Chem. Ref. Data 11, Suppl. 2, 1982), ωB97M-V in SMD hydrates a lone HF 14 kJ/mol (43%) too weakly, and a water 4 kJ/mol (16%) too strongly, which by itself makes the side with HF too high."], "members": [{"member": "Si(OH)₃–NHSiH₃", "ωB97M-V": -71.6, "PBE0-D3(BJ)": -68.0, "r²SCAN-D4": -76.7, "LC-ωPBE-D3(BJ)": -66.6, "CCSD(T)": -71.5, "ωB97M-V in C-PCM": -73.3}, {"member": "Si(NHSiH₃)(OH)₂–NHSiH₃", "ωB97M-V": -71.8, "PBE0-D3(BJ)": -67.1, "r²SCAN-D4": -76.9, "LC-ωPBE-D3(BJ)": -65.3, "CCSD(T)": -71.8, "ωB97M-V in C-PCM": -73.4}, {"member": "Si(NHSiH₃)₂(OH)–NHSiH₃", "ωB97M-V": -74.9, "PBE0-D3(BJ)": -68.6, "r²SCAN-D4": -79.8, "LC-ωPBE-D3(BJ)": -66.6, "CCSD(T)": -74.7, "ωB97M-V in C-PCM": -76.6}], "agreement": {"margin": 4.0, "all methods": {"on_each_member's_sign": {"agree": 3, "disagree": 0}, "on_each_pair's_order": {"agree": 0, "disagree": 0, "too_close_to_tell": 3}}, "PBE0-D3(BJ) against ωB97M-V": {"on_each_member's_sign": {"agree": 3, "disagree": 0}, "on_each_pair's_order": {"agree": 0, "disagree": 0, "too_close_to_tell": 3}, "mean_difference": 4.87, "mean_absolute_difference_as_percent_of_the_mean_size": 6.7, "mean_absolute_difference_in_changes_between_members_as_percent_of_their_mean_size": null}, "r²SCAN-D4 against ωB97M-V": {"on_each_member's_sign": {"agree": 3, "disagree": 0}, "on_each_pair's_order": {"agree": 0, "disagree": 0, "too_close_to_tell": 3}, "mean_difference": -5.03, "mean_absolute_difference_as_percent_of_the_mean_size": 6.9, "mean_absolute_difference_in_changes_between_members_as_percent_of_their_mean_size": null}, "LC-ωPBE-D3(BJ) against ωB97M-V": {"on_each_member's_sign": {"agree": 3, "disagree": 0}, "on_each_pair's_order": {"agree": 0, "disagree": 0, "too_close_to_tell": 3}, "mean_difference": 6.6, "mean_absolute_difference_as_percent_of_the_mean_size": 9.1, "mean_absolute_difference_in_changes_between_members_as_percent_of_their_mean_size": null}, "CCSD(T) against ωB97M-V": {"on_each_member's_sign": {"agree": 3, "disagree": 0}, "on_each_pair's_order": {"agree": 0, "disagree": 0, "too_close_to_tell": 3}, "mean_difference": 0.1, "mean_absolute_difference_as_percent_of_the_mean_size": 0.1, "mean_absolute_difference_in_changes_between_members_as_percent_of_their_mean_size": null}, "ωB97M-V in C-PCM against ωB97M-V": {"on_each_member's_sign": {"agree": 3, "disagree": 0}, "on_each_pair's_order": {"agree": 0, "disagree": 0, "too_close_to_tell": 3}, "mean_difference": -1.67, "mean_absolute_difference_as_percent_of_the_mean_size": 2.3, "mean_absolute_difference_in_changes_between_members_as_percent_of_their_mean_size": null}}}]}